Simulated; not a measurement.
{"formula": "Ba2Mg3GaSn4", "space_group": "P-4m2", "property": "optical response and colour of a metal", "method": {"name": "r²SCAN", "program": "dft", "known_error": "In our tests on 21 metals, its reflectance near 633 nm missed the measured one by 4 percentage points in the median, but by 19 to 28 in copper, TiN and AuAl₂, and in an earlier test by 38 in VN."}, "notes": ["The spectrum is that of independent particles, without local fields or spin–orbit coupling. The free electrons' damping isn't calculated, but taken as 0.1 eV. The transitions between bands are smeared by 0.1 eV, and their lifetimes, which would smooth peaks and dips, are left out.", "A reflectance is a flat surface's at normal incidence, and the colour is that of its mirror reflection in daylight. They and ε are means over polarisations. The film is free-standing and has that mean ε, and the sunlight is AM1.5G. The sphere is far smaller than the wavelength, and a value for a range is a mean over photon energy.", "The lowest plasmon is taken as the first energy at which ε₁ rises through zero with an ε₂ under 2, or under 5 if that zero is sharp. The strongest peak of energy loss can lie far higher. Over 8 eV ε₁ often grazes zero, so the plasmon can be many eV wide, and another zero could have counted. Its energy hasn't been tested against measurement."], "structure": {"cell": {"a": 4.944, "c": 11.789}, "sites": [["Ba", "2g", 0, 0.5, 0.2473], ["Mg", "1a", 0, 0, 0], ["Mg", "2g", 0, 0.5, 0.6321], ["Ga", "1b", 0.5, 0.5, 0], ["Sn", "1c", 0.5, 0.5, 0.5], ["Sn", "1d", 0, 0, 0.5], ["Sn", "2g", 0, 0.5, 0.8718]], "relaxed_in": "r²SCAN", "starting_structure": "a calculated one from the Alexandria database"}, "values": {"unscreened_plasma_energy_of_free_electrons_eV": 3.94, "least_unscreened_plasma_energy_over_polarisations_eV": 0.48, "polarisation_of_plasmon_and_onset": "across c", "lowest_plasmon_eV": 11.19, "interband_onset_eV": null, "reflectance_percent": {"450 nm": 56, "550 nm": 53, "633 nm": 51, "650 nm": 51}, "permittivity_at_633_nm": {"ε1": 6.2, "ε2": 20}, "interband_ε2": {"0.5 eV": 27, "0.75 eV": 11, "1 eV": 11, "1.25 eV": 13, "1.5 eV": 17, "2 eV": 20, "3 eV": 17, "5 eV": 4.9}, "colour_CIELAB": {"L*": 78, "a*": 0, "b*": -3, "C*": 3}, "sunlight_absorbed_by_an_opaque_piece_percent": 44, "daylight_through_a_10_nm_film_percent": 21, "width_of_hyperbolic_range_eV": 0.69, "absorption_of_a_small_sphere_in_water_um2_per_um3": {"400 to 700 nm": 13, "700 to 1350 nm": 6.0}, "mean_interband_ε2_from_800_to_2500_nm": 14}, "ground_state": {"method": "r²SCAN", "program": "dft", "energy_above_hull_meV_per_atom": 41, "magnetic_order": "none"}, "notes_on_the_results": {"notes": ["The free electrons' plasma energy is 3.94 eV (4.8 across c and 0.5 along c). The plasmon is given for light polarised across c, where the crystal conducts best. That polarisation's ε₁ first rises through zero at 1.39 eV, but with an ε₂ of 17 that is too damped to count as a plasmon. The lowest zero that is sharp, or has little loss, is the plasmon at 11.19 eV.", "Up to 8 eV, the mean ε₂ of the transitions between bands has a local peak of 21 at 2.3 eV. For light polarised across c, the ε₂ of the transitions between bands is already over 1 at 0.3 eV, the lowest energy that is looked at, so no onset is given. A clear window, in which it stays under 1 just above the plasmon, is looked for only where the plasmon lies under 5 eV.", "The absorption of a small sphere of it in water has no strong, clear peak between 0.5 and 5 eV, but rises to 102 μm² per μm³ by 5 eV. The sphere's plasmon needs ε₁ near −3.5 and a small ε₂.", "From 0.3 eV, the lowest energy that is looked at, to 0.99 eV the crystal is hyperbolic: ε₁ is negative for one polarisation and positive for another, and in both larger in size than ε₂. The loss matters least at 0.64 eV, where ε is −64 + 27i across c and 23 + 5.0i along c. Its upper end is set by the negative ε₁, and just beyond it ε is −14 + 15i across c."]}, "run_times": {"this_property": ["r²SCAN single point with independent-particle optics (10 atoms, 200 k-points, 150 bands, k·p interpolation between the k-points): 1.9 min on 4 vCPUs (AMD EPYC)."]}}